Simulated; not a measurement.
{"formula": "Mn3C2", "space_group": "R-3c", "property": "surface energy and work function", "of": {"face": "(0 0 0 1)", "termination": "C, with 3 Mn at 0.94 Å beneath it as cut"}, "method": {"name": "r²SCAN on a slab", "program": "dft", "known_error": "In our r²SCAN tests on four faces of Fe and Ni, work functions were 0.25 to 1.0 eV too low, and Fe's mean surface energy matched measurement; other magnets' are untested."}, "notes": ["The slab was started in the crystal's magnetic order, and no other was tried at the face.", "The surface stress is rough: in our test on one face of a metal, it went from 0.8 to 1.9 N/m with the mesh and the thickness.", "The moments are sizes, for each element's outermost atoms, however deep those lie. Each is within a sphere whose radius is about 0.4 of its atom's shortest bond, so a change in that bond at the face changes the value by that alone.", "The cut breaks 41.8 Mn–Mn (2.73 to 2.79 Å) and 27.9 Mn–C (2.03 Å) bonds per nm², for the two new faces together.", "The slab is bare and stoichiometric. A learned potential (PET-OMat) chose its cut and starting positions, from which r²SCAN relaxed it. A reconstruction may have been missed, and no other thickness was tried.", "The remaining notes are on the crystal's structure and ground state.", "r²SCAN can give a metal moments that are too large, or that the real one lacks, and can choose the wrong order."], "structure": {"cell": {"a": 4.987, "c": 13.293}, "sites": [["Mn", "18e", 0.3176, 0, 0.25], ["C", "12c", 0, 0, 0.1543]], "relaxed_in": "r²SCAN", "starting_structure": "a calculated one from the Alexandria database", "slab": {"atoms": 30, "thickness_A": 13.3, "surface_cell": {"a": 4.99, "b": 4.99, "gamma": 120.0}}}, "values": {"surface_energy_J_per_m2": 2.28, "work_function_eV": 4.86, "tensile_surface_stress_averaged_over_directions_N_per_m": -0.7, "outer_atoms_move_out_from_slab_middle_A": {"C": -0.11}, "moment_within_spheres_of_topmost_atoms_μB": {"Mn": 2.45}, "their_moment_within_spheres_in_the_crystal_μB": {"Mn": 2.22}}, "ground_state": {"method": "r²SCAN", "program": "dft", "energy_above_hull_meV_per_atom": 61, "magnetic_order": "ferromagnetic"}, "run_times": {"this_property": ["The learned potential PET-OMat, first guess at the structure, which DFT may not use (10 atoms): 10 s on 4 vCPUs (Intel Xeon).", "The learned potential PET-OMat, screening and relaxations of candidate slabs, 3 runs (at most 96 atoms): from 44 s (1 face) to 1.9 min (13 faces) on 16 vCPUs, summing to 3.4 min.", "r²SCAN relaxation in a fixed cell, 3 runs (30 atoms, spin-polarised, cell with vacuum, 5 steps): from 26 s (64 k-points) to 72 s (56 k-points) on 16 vCPUs, summing to 2.5 min.", "r²SCAN single point, 4 runs (spin-polarised): from 27 s to 2.3 min (both of those: 30 atoms, 121 k-points, cell with vacuum) on 16 vCPUs, summing to 5.2 min.", "r²SCAN single point, 2 runs (10 atoms, spin-polarised): 75 s (1,815 k-points) and 6.5 min (2,178 k-points) on 4 vCPUs.", "Together these used 3.5 vCPU-hours.", "These runs were for 3 cuts of its faces together."]}}